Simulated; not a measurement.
{"formula": "SnRuTe", "space_group": "P2_1/c", "property": "surface energy and band edges", "of": {"face": "(1 0 -1)", "termination": "Sn, with Te at 0.09 Å beneath it as cut"}, "method": {"name": "r²SCAN on a slab, with HSE06 for the band edges that are marked so", "program": "dft", "known_error": "In our tests on ten faces, ionisation energies were on average 0.4 eV off in HSE06 and 0.8 in r²SCAN, and up to 1.1 and 1.7 too low (MgO), and seven faces' affinities 0.3 and 0.4 eV off on average, and up to 0.9 and 1.2; the surface energy is untested."}, "notes": ["The band edges are the crystal's own, and leave out the face's states in the gap.", "The cut breaks 8.6 Sn–Te (3.22 to 3.27 Å), 4.3 Ru–Te (2.64 Å), 4.3 Sn–Ru (2.70 Å) and 2.2 Ru–Ru (3.09 Å) bonds per nm², for the two new faces together.", "The slab is bare and stoichiometric. A learned potential (PET-OMat) chose its cut and starting positions, from which r²SCAN relaxed it, with its middle held. A reconstruction may have been missed.", "The values leave out spin–orbit coupling."], "caution": "Some of these results are doubtful; see the notes after them.", "structure": {"cell": {"a": 6.459, "b": 6.762, "c": 6.815, "beta": 118.01}, "sites": [["Sn", "4e", 0.1508, 0.162, 0.2991], ["Ru", "4e", 0.262, 0.5064, 0.5023], ["Te", "4e", 0.3403, 0.6281, 0.1752]], "relaxed_in": "r²SCAN", "starting_structure": "a calculated one from the Alexandria database", "slab": {"atoms": 36, "thickness_A": 17.0, "surface_cell": {"a": 6.76, "b": 6.84, "gamma": 90.0}}}, "values": {"surface_energy_J_per_m2": 0.95, "ionisation_energy_eV": 4.66, "electron_affinity_eV": 4.39, "ionisation_energy_hse06_eV": 4.68, "electron_affinity_hse06_eV": 4.06, "gap_at_face_eV": 0.11, "empty_surface_states_below_conduction_bottom_eV": 0.16, "tensile_surface_stress_averaged_over_directions_N_per_m": 0.8, "outer_atoms_move_out_from_slab_middle_A": {"Sn": -0.25}}, "ground_state": {"method": "r²SCAN", "program": "dft", "energy_above_hull_meV_per_atom": 21, "magnetic_order": "none"}, "notes_on_the_results": {"notes": ["The band edges in HSE06 rest on its gap for the crystal, of 0.62 eV. In our tests on eight semiconductors of Ru or Ir, HSE06's gaps were 0.3 eV wider than measured on average, and r²SCAN's were the nearer in six.", "HSE06 was run on a mesh that is coarse for a slab with no gap, so its band edges are less sure.", "The remaining notes are on the crystal's structure and ground state.", "In r²SCAN, a gap as narrow as this crystal's is often half the real one, or less."]}, "run_times": {"this_property": ["The learned potential PET-OMat, first guess at the structure, which DFT may not use (12 atoms): 10 s on 4 vCPUs (AMD EPYC).", "The learned potential PET-OMat, screening and relaxations of candidate slabs, 3 runs (at most 128 atoms): from 43 s (1 face) to 3.3 min (13 faces) on 16 vCPUs, summing to 4.8 min.", "r²SCAN relaxation in a fixed cell, 12 runs (cell with vacuum): from 19 s (24 atoms, 16 k-points, 6 steps) to 1.9 min (24 atoms, 36 k-points, 4 steps) on 16 vCPUs, summing to 13 min.", "r²SCAN single point, 11 runs: from 16 s (12 atoms, 768 k-points) to 78 s (12 atoms, 720 k-points) on 16 vCPUs, summing to 9.4 min.", "r²SCAN single point, 4 runs (24 atoms, cell with vacuum): from 40 s (9 k-points) to 82 s (12 k-points) on 4 vCPUs (Intel Xeon), summing to 4.0 min.", "HSE06 single point with band energies (12 atoms, 72 k-points, bands at 7 k-points): 25 s on 16 vCPUs (AMD EPYC).", "HSE06 single point (12 atoms, 72 k-points): 2.9 min on 16 vCPUs (AMD EPYC).", "HSE06 single point with band energies, 2 runs (12 atoms, 72 k-points): 73 s (bands at 15 k-points) and 77 s (bands at 14 k-points) on 16 vCPUs (AMD EPYC).", "r²SCAN single point with band energies, 2 runs (12 atoms, bands at 1 k-point): 17 s (72 k-points) and 25 s (90 k-points) on 4 vCPUs (Intel Xeon).", "r²SCAN single point with band energies, 2 runs (36 atoms, bands at 20 k-points, cell with vacuum): 75 s (64 k-points) and 84 s (72 k-points) on 16 vCPUs (AMD EPYC).", "HSE06 single point, 4 runs (24 atoms, cell with vacuum): from 63 s to 2.5 min (both of those: 9 k-points) on 16 vCPUs, summing to 6.0 min.", "Together these used 11 vCPU-hours.", "These runs were for 4 cuts of its faces together."]}}